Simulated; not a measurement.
{"formula": "Sr2RuH6", "space_group": "Fm-3m", "property": "lattice thermal conductivity", "of": {"temperature_K": 300}, "method": {"name": "the phonons' Boltzmann equation with three-phonon, four-phonon and isotope scattering, and wave-like tunnelling between branches, on forces from r²SCAN", "program": "The DFT code, and phono3py 4.13, with our own scripts for the force constants, the four-phonon rates and the isotopes' scattering", "known_error": "In our test of r²SCAN near 300 K on 44 crystals that are bonded in three dimensions, it lay typically 13% above single crystals' measured values and 50% above polycrystals', and one in ten was off by a factor of 2. None of those was a metal or a magnet, or held hydrogen. Our first tests had four-phonon rates from the quartic constants alone. With this record's method, on r²SCAN's or r²SCAN+rVV10's forces from the DFT code, 68 crystals' conductivities near 300 K lay a median of 12% above their measured values, and missed them by a factor of 1.3 on average. Most of those have no molecular ion."}, "notes": ["The conductivity is a mean over directions, for the perfect lattice as it is at 0 K, whether or not that survives to this temperature.", "The force constants were fitted to the forces in 56 randomly displaced supercells, with Born charges found by perturbation theory with r²SCAN.", "The strongest bonds set the cubic forces' share, which says little of a loosely held atom.", "The carriers' medians are weighted by the heat that each mode carries, and that of the free path needn't be the product of the other two. These medians follow whichever modes still carry the heat, so more scattering can raise them.", "Branches are counted from the lowest at each wavevector.", "The phonons' mesh has 1,331 wavevectors, and a listed mode's share of the heat is that of all its equivalent wavevectors together. The modes nearest Γ also stand for the longer waves that the mesh misses, so their shares, and those of the lowest frequencies, depend on the mesh. The four-phonon rates are sampled at random, so the lifetime and share of a mode that is scattered mostly that way can be far off.", "Tunnelling between branches is in the conductivity, and is left out of the shares of the heat and of the medians.", "The grains' walls are taken to scatter every phonon.", "The crystal is taken as perfectly ordered, and any mixing of its elements on one kind of site, as in a solid solution, would usually lower the conductivity, and greatly if their masses differ widely.", "Hydrogen's zero-point motion is large, and its effect on the force constants is left out. In our test, r²SCAN gave LiH 1.5 times its measured conductivity, and NaH 3 times a pressed pellet's.", "Wavevectors q are in the reciprocal axes of the conventional cell.", "The remaining notes are on the crystal's structure and ground state.", "The gap in r²SCAN is typically 20 to 30% too narrow, by our tests."], "values": {"conductivity_W_per_m_K": 12, "isotopically_pure_conductivity_W_per_m_K": 13, "conductivity_in_100_nm_grains_W_per_m_K": 8.1, "frequency_below_which_heat_is_carried_in_100_nm_grains_cm-1": {"50%": 95, "90%": 150}, "percent_of_heat_by_the_lowest_three_branches_in_100_nm_grains": 65, "lattice_thermal_diffusivity_mm2_per_s": 7.4, "isochoric_heat_capacity_MJ_per_m3_K": 1.69, "heat_carriers": {"median_free_path_nm": 51, "median_speed_km_per_s": 2.6, "median_lifetime_ps": 18, "percent_of_heat_capacity_that_carries_half_the_heat": 3.4}, "frequency_below_which_heat_is_carried_cm-1": {"50%": 83, "90%": 142}, "percent_of_heat_by_frequency_cm-1": {"0 to 40": 17, "40 to 60": 11, "60 to 80": 15, "80 to 100": 20, "100 to 120": 15, "120 to 140": 11, "140 to 160": 5, "160 to 180": 3, "over 180": 2}, "percent_of_heat_by_branch": {"1": 14, "2": 27, "3": 31, "4": 11, "5": 5, "6": 4, "7 to 27": 7}, "modes_that_carry_the_most_heat": [{"branch": 3, "at": "q = (1/11, 1/11, 1/11)", "equivalent_wavevectors": 8, "frequency_cm-1": 32, "speed_km_per_s": 4.6, "lifetime_ps": 43, "percent_of_heat": 3.0}, {"branch": 3, "at": "q = (2/11, 0, 0)", "equivalent_wavevectors": 6, "frequency_cm-1": 40, "speed_km_per_s": 4.9, "lifetime_ps": 54, "percent_of_heat": 3.0}, {"branch": 3, "at": "q = (5/11, 3/11, 1/11)", "equivalent_wavevectors": 48, "frequency_cm-1": 104, "speed_km_per_s": 3.5, "lifetime_ps": 18, "percent_of_heat": 2.9}, {"branch": 3, "at": "q = (3/11, 1/11, 1/11)", "equivalent_wavevectors": 24, "frequency_cm-1": 63, "speed_km_per_s": 4.6, "lifetime_ps": 17, "percent_of_heat": 2.6}, {"branch": 3, "at": "q = (5/11, 1/11, 1/11)", "equivalent_wavevectors": 24, "frequency_cm-1": 98, "speed_km_per_s": 4.2, "lifetime_ps": 23, "percent_of_heat": 2.6}, {"branch": 3, "at": "q = (4/11, 2/11, 0)", "equivalent_wavevectors": 24, "frequency_cm-1": 83, "speed_km_per_s": 4.3, "lifetime_ps": 21, "percent_of_heat": 2.5}, {"branch": 2, "at": "q = (3/11, 3/11, 1/11)", "equivalent_wavevectors": 24, "frequency_cm-1": 53, "speed_km_per_s": 2.9, "lifetime_ps": 43, "percent_of_heat": 2.3}, {"branch": 1, "at": "q = (1/11, 1/11, 1/11)", "equivalent_wavevectors": 8, "frequency_cm-1": 21, "speed_km_per_s": 3.0, "lifetime_ps": 78, "percent_of_heat": 2.3}], "heat_capacity_weighted_anharmonic_linewidth_percent_of_frequency": 1.5, "that_linewidth_without_four_phonon_scattering_percent": 0.3, "cubic_forces_at_classical_thermal_displacements_percent_of_harmonic": 18, "four_phonon_percent_of_heat_carrying_phonons_scattering": 27, "tunnelling_percent_of_conductivity": 2}, "structure": {"cell": {"a": 7.591}, "sites": [["Sr", "8c", 0.25, 0.25, 0.25], ["Ru", "4a", 0, 0, 0], ["H", "24e", 0.2261, 0, 0]], "relaxed_in": "r²SCAN", "starting_structure": "a measured one from the Crystallography Open Database"}, "ground_state": {"method": "r²SCAN", "program": "dft", "energy_above_hull_meV_per_atom": 0, "magnetic_order": "none"}, "notes_on_the_results": {"notes": ["The isotopes' scattering is by Tamura's formula, with each atom's density of modes from our own sum over 37,037 wavevectors, in place of phono3py's widths.", "The four-phonon rates are our own sum of the golden rule. Beside the quartic constants, their amplitude has the cubic ones in second order, which cancel much of the quartic term where stiff bonds swing. Here four-phonon scattering still gives much of the mean linewidth. Small errors in the fitted constants can spoil that cancellation, so the linewidth may be too high, and the conductivity too low.", "Resonances, which the three-phonon rates already count, are subtracted from the four-phonon ones, and a rate that then falls below zero is set to zero.", "The conductivity would be 50% higher without four-phonon scattering, and 2% lower in the relaxation-time approximation.", "Our own correction for the longest sound waves, which phono3py's mesh samples poorly, gives 7% of the conductivity.", "By the fitted force constants, the lowest optical mode at Γ is 136 cm⁻¹, with 100% of its kinetic energy on Sr; and the lowest mode of the waves that double the cell, at L, is 86 cm⁻¹, moving the atoms mostly across the wavevector, with 58% of its kinetic energy on Sr and 40% on Ru. A mode can be low because its atoms are heavy, so these shares needn't show which atom is held most loosely.", "A separate calculation of its harmonic spectrum, by frozen waves, found no imaginary mode at its own wavevectors."]}, "run_times": {"this_property": ["Drawing of randomly displaced supercells: 1 s on 4 vCPUs (AMD EPYC).", "r²SCAN single point, 24 runs: from 7 s (27 atoms, 45 k-points) to 10 s (45 atoms, 12 k-points) on 16 vCPUs, summing to 3.0 min.", "r²SCAN single point, 36 runs: from 8 s (27 atoms, 18 k-points) to 17 s (45 atoms, 9 k-points) on 4 vCPUs (AMD EPYC), summing to 7.5 min.", "r²SCAN DFPT permittivity and Born charges with their ground state (9 atoms, 5×5×5 k-mesh, further k-points of its own for the field's response): 8 s on 4 vCPUs (AMD EPYC).", "phono3py and our own script, phonon Boltzmann transport with three-phonon scattering and randomly sampled four-phonon processes, after a fit of force constants to given forces (9 atoms, 1,331 three-phonon q-points): 19 min on 16 vCPUs (AMD EPYC).", "Together these used 6.5 vCPU-hours."]}}